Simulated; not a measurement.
{"formula": "Ca2TiSnSi2O10", "space_group": "P-1", "property": "band gap under pressure", "method": {"name": "r²SCAN, from cells of slightly less and more volume with the shape and atoms relaxed, at 0 K", "program": "dft", "known_error": "In our tests of r²SCAN on nine mostly stiff crystals without moments, the gap's dE/d ln V was on average 1.0 eV from the measured one and its dE/dP 7 meV per GPa, though a soft crystal's error per GPa can be many times that."}, "notes": ["The slopes leave out spin–orbit coupling, which can change them.", "The remaining notes are on the crystal's structure and ground state.", "In a wide-gap oxide of Ti, V, Nb, Ta, Mo or W, the gap in r²SCAN is typically 0 to 15% below the measured edge of absorption, by our tests."], "structure": {"cell": {"a": 5.462, "b": 5.534, "c": 7.132, "alpha": 104.47, "beta": 103.35, "gamma": 106.02}, "sites": [["Ca", "2i", 0.3334, 0.6666, 0.2245], ["Ti", "1a", 0, 0, 0], ["Sn", "1b", 0, 0, 0.5], ["Si", "2i", 0.3211, 0.6837, 0.7513], ["O", "2i", 0.0799, 0.9243, 0.2405], ["O", "2i", 0.1001, 0.6843, 0.8735], ["O", "2i", 0.2682, 0.3871, 0.5994], ["O", "2i", 0.3222, 0.8879, 0.6206], ["O", "2i", 0.386, 0.2418, 0.0783]], "relaxed_in": "r²SCAN", "starting_structure": "a calculated one from the Materials Project"}, "values": {"gap_slope_with_pressure_meV_per_GPa": 24.1, "gap_slope_with_log_volume_eV": -2.89, "least_direct_gap_slope_with_log_volume_eV": -2.99, "hydrostatic_bulk_modulus_GPa": 120}, "ground_state": {"method": "r²SCAN", "program": "dft", "energy_above_hull_meV_per_atom": 1, "band_gap_eV": 3.69, "band_gap_with_spin_orbit_eV": 3.69, "magnetic_order": "none"}, "notes_on_the_results": {"notes": ["With 2% less and more volume (steps of 0.02 in ln V), and the shape and atoms relaxed, the pressure changes by +2.49 and −2.32 GPa, which is a bulk modulus of 120 GPa. Each 1% of volume changes a by 0.45%, b by 0.19% and c by 0.37%, and the angles too.", "The r²SCAN gap changes by +57 meV when squeezed and by −59 meV when stretched, so dE/d ln V is −2.89 eV and dE/dP is 24.1 meV per GPa.", "The least direct gap changes by +56 meV when squeezed and by −63 meV when stretched, so its dE/d ln V is −2.99 eV and its dE/dP is 24.9 meV per GPa."]}, "run_times": {"this_property": ["r²SCAN relaxation in a fixed cell, 9 runs (16 atoms, 245 k-points): from 25 s (2 steps) to 51 s (5 steps) on 16 vCPUs (AMD EPYC), summing to 5.3 min.", "r²SCAN single point with band energies, 3 runs (16 atoms): from 11 s to 14 s (both of those: 60 k-points, bands at 94 k-points) on 16 vCPUs (AMD EPYC), summing to 36 s.", "Together these used 94 vCPU-minutes."]}}